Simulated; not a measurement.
{"formula": "Li2Ba2SbAs", "space_group": "P-6m2", "property": "point defect", "of": {"defect": "Li vacancy", "site": ["Li", "1a", 0, 0, 0]}, "method": {"name": "HSE06 supercell at one k-point, with the atoms held where r²SCAN+rVV10 left them after a search in PBEsol, and corrected for its size", "program": "VASP 6.6.1, with our DFT code for the band gap and the permittivities, and pydefect 0.10.1 for the correction", "known_error": "This sort of defect wasn't checked systematically, but donors' levels deeper than 0.1 eV were 0.3 eV from measured ones on average, and anion vacancies' 0.5 eV; it binds localised holes less deeply than our study in r²SCAN, by up to 2 eV in the widest gaps."}, "notes": ["Charges from +1 to −1 were calculated, in a supercell of 48 atoms whose images lie 9.5 Å apart. There, at one mean-value k-point, away from Γ, VASP relaxed seven defect structures with PBEsol, and then, with r²SCAN+rVV10, the best at each charge that the defect held. A relaxation stops, often at its first step in the second functional, once it is predicted to gain under 4 meV more in the first or 8 meV in the second, and that gain is counted. One that runs out of steps may have up to 50 meV left. The size correction (after Kumagai and Oba) uses a static permittivity of 17 to 29 by axis. Of two sites it is on the one that is lowest at a charge of −1, by 0.30 eV in PBEsol. Its other charges were started only there, and on another site its levels may differ.", "A shallow level's depth isn't the hybrid's own, since the model takes its mass and permittivity from the study in r²SCAN.", "The remaining notes are on the crystal's structure and ground state.", "Without spin–orbit coupling, a narrow gap in r²SCAN+rVV10 of a compound of Sb, Te, Hg or Tl can be too wide as well as too narrow.", "With spin–orbit coupling a gap in r²SCAN+rVV10 is usually too narrow, so it needn't be nearer the real one than the gap without."], "structure": {"cell": {"a": 4.76, "c": 8.955}, "sites": [["Li", "1a", 0, 0, 0], ["Li", "1d", "1/3", "2/3", 0.5], ["Ba", "2i", "2/3", "1/3", 0.2402], ["Sb", "1b", 0, 0, 0.5], ["As", "1c", "1/3", "2/3", 0]], "relaxed_in": "r²SCAN+rVV10", "starting_structure": "a calculated one from the Open Quantum Materials Database"}, "values": {"host_band_gap_eV": 1.34, "stable_charges": [0, -1], "further_charges_may_be_stable": true, "transition_levels": [{"charges": "0/-1", "above_valence_band_eV": 0.01, "below_conduction_band_eV": 1.33, "kind": "shallow acceptor"}]}, "ground_state": {"method": "r²SCAN+rVV10", "program": "our DFT code", "energy_above_hull_meV_per_atom": 14, "magnetic_order": "none"}, "notes_on_the_results": {"notes": ["VASP then ran HSE06 on three of the defect's structures and on the perfect cell, with the atoms held. Those are the states that were stable in r²SCAN or might become so, and the hybrid hasn't tested any other charge. The valence-band top is the perfect cell's highest level, moved by r²SCAN's step from its k-point to the true top, and the gap of 1.3 eV is HSE06's by our DFT code. These values leave out spin–orbit coupling, which narrows the ground state's gap by 0.16 eV.", "As the Fermi level rises through the gap, the defect's charge goes from 0 to −1. (0/−1) is shallow: no deeper state of its hole was found, and a hydrogen-like model with a calculated band mass of 0.37 free-electron masses binds it by roughly 0.012 eV. No positive state was found to be stable in the gap (but no starting structure put a second hole into the first one's distortion).", "Counting from the valence-band top, the study from r²SCAN+rVV10's energies, in the same gap, has (0/−1) at 0.04 eV. That study's energy at a charge of 0 isn't plain r²SCAN's, whose self-interaction tends to spread a carrier. The trapped hole's energy is taken from its orbital, as calculated in the same structure without that carrier.", "At a charge of −1, its 3 nearest As (at first 2.75 Å away) move about 0.1 Å outwards."]}, "run_times": {"this_property": ["Our DFT code, r²SCAN single point, 2 runs (6 atoms): 8 s (75 k-points) and 16 s (320 k-points) on 4 vCPUs (Intel Xeon).", "Our DFT code, r²SCAN single point with band energies, 3 runs (6 atoms): from 9 s (75 k-points, bands at 18 k-points) to 17 s (75 k-points, bands at 56 k-points) on 4 vCPUs (Intel Xeon), summing to 39 s.", "Our DFT code, HSE06 single point with band energies (6 atoms, 108 k-points, bands at 1 k-point): 53 s on 16 vCPUs (Intel Xeon).", "Our DFT code, r²SCAN DFPT Γ-point phonons, permittivity and Born charges with their ground state (6 atoms, 196 k-points, further k-points of its own for the field's response): 49 s on 16 vCPUs (Intel Xeon).", "pydefect, finite-size charge corrections, 11 runs: 2 to 3 s each on 4 vCPUs, summing to 30 s.", "Its runs, timed or not, include those on the perfect crystal, and the semilocal search for the defect's structures."]}}